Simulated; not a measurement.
{"formula": "Y8Ge3PSe4", "space_group": "R-3m", "property": "relaxed structure and formation energy", "method": {"name": "r²SCAN", "program": "dft", "known_error": "On compounds other than oxides and halides in our tests, it missed measured formation enthalpies by 0.06 eV per atom and volumes by 1.6% on average. Its competing phases and elements may have used any of our builds. Put on one zero, their energies agreed within 0.13 meV per atom in nine of ten, but about one magnetic run in fifty ended in another state."}, "notes": ["A learned potential took the relaxation's first steps, and DFT finished it. No distortion of lower symmetry was looked for, except any that an order of spins or orbitals brings, so the crystal may be unstable against one.", "The hull is built from a list of measured and predicted phases of these elements, in the same method. Most of those were relaxed by a learned potential and then loosely by DFT, which in a few left the potential's cell as it was.", "In our tests the cohesive energies of 22 transition metals missed by 0.4 eV per atom on average, and a compound carries its elements' errors in proportion.", "The states at the Fermi level are averaged over about 0.1 eV.", "A label such as Y1 counts that element's sites, in the structure's order.", "The formation energy is relative to hcp Y (ferromagnetic in r²SCAN, unlike the real metal; the moments lower that metal by about 40 meV per Y atom), diamond Ge, black P (measured enthalpies usually start from red P or else from white P, which lies higher) and trigonal Se.", "Our list of phases has no other structure of this formula, so none was compared."], "values": {"formation_energy_eV_per_atom": -1.744, "energy_above_hull_meV_per_atom": 2, "cohesive_energy_eV_per_atom": 5.38, "band_gap_eV": 0.0, "states_at_fermi_level_per_eV_per_atom": 0.16, "unenhanced_sommerfeld_coefficient_mJ_per_K2_per_mol_of_atoms": 0.37, "density_g_per_cm3": 5.36, "volume_Å3_per_atom": 24.7, "magnetic_order": "none", "dimensions_of_bonding": 3, "is_polar": false, "nearest_neighbours_Å": {"Y–P": 2.84, "Y–Ge": 2.85, "Y–Se": 2.97}, "neighbours": {"Y1": "3 Ge at 2.86 Å and 3 Se at 2.97 Å", "Y2": "1 P at 2.84 Å, 2 Ge at 2.85 Å and 3 Se at 2.98 Å [YPSe₃, with angles of 87, 90 and 176°]", "Ge": "6 Y (4 at 2.85 and 2 at 2.86 Å) [octahedron]", "P": "6 Y at 2.84 Å [PY₆ octahedron]", "Se1": "6 Y at 2.98 Å [SeY₆ octahedron]", "Se2": "6 Y (2 at 2.97 and 4 at 2.98 Å) [SeY₆ octahedron, angles 87 to 93°]"}, "shortest_distances_of_other_pairs_Å": {"Y–Y": 3.94}, "lowest_mixture_of_other_formulas": [{"formula": "Y2GeSe", "space_group": "I4_1/amd", "share_of_atoms": 0.5, "formation_energy_eV_per_atom": -1.643, "structure_is_by_analogy": true}, {"formula": "Y4GePSe2", "space_group": "P2/m", "share_of_atoms": 0.5, "formation_energy_eV_per_atom": -1.849, "structure_is_from": "Alexandria"}], "energy_above_that_mixture_meV_per_atom": 2}, "structure": {"cell": {"a": 8.215, "c": 20.287}, "sites": [["Y", "6c", 0, 0, 0.2454], ["Y", "18h", 0.1665, 0.8335, 0.5776], ["Ge", "9d", 0.5, 0, 0.5], ["P", "3b", 0, 0, 0.5], ["Se", "3a", 0, 0, 0], ["Se", "9e", 0.5, 0, 0]], "relaxed_in": "r²SCAN", "before_relaxation": {"source": "a calculated one from the Alexandria database", "space_group": "R-3m", "cell": {"a": 8.226, "c": 20.304}, "sites": [["Y", "6c", 0, 0, 0.246], ["Y", "18h", 0.166, 0.834, 0.5779], ["Ge", "9d", 0.5, 0, 0.5], ["P", "3b", 0, 0, 0.5], ["Se", "3a", 0, 0, 0], ["Se", "9e", 0.5, 0, 0]]}}, "notes_on_the_results": {"notes": ["Through its 3 Se, Y1 shares edges with 3 Y, and corners with 9 Y (Y–Se–Y 87 to 180°). Through its 1 P and 3 Se, Y2 shares edges with 5 Y, and corners with 10 Y (Y–P/Se–Y 87 to 180°). That count leaves out Ge.", "The relaxed crystal is itself among the listed phases, one from Alexandria.", "No lower state came from starting with parallel spins."]}, "run_times": {"relaxation_and_ground_state": ["The learned potential PET-MAD, first guess at the structure, which DFT may not use (16 atoms): 11 s on 4 vCPUs (Intel Xeon).", "r²SCAN single point, 2 runs (16 atoms): 15 s (108 k-points, light settings) and 17 s (3×3×3 k-mesh, spin-polarised) on 4 vCPUs (AMD EPYC).", "r²SCAN single point, 3 runs (16 atoms): from 7 s (108 k-points, spin-polarised, light settings) to 15 s (8×8×8 k-mesh) on 16 vCPUs (AMD EPYC), summing to 30 s.", "r²SCAN relaxation (16 atoms, 100 k-points, 5 steps): 11 s on 16 vCPUs (AMD EPYC).", "r²SCAN single point with band energies (16 atoms, 5×5×5 k-mesh, bands at 65 k-points): 11 s on 16 vCPUs (AMD EPYC).", "Together these used 17 vCPU-minutes."]}}